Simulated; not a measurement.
{"formula": "V2Pd8Cu", "space_group": "Immm", "property": "Bader charges", "method": {"name": "r²SCAN, with Bader's analysis of the density", "program": "our DFT code", "known_error": "In our tests on over 100 crystals, our DFT code's and VASP's mean charges of an element differed by 0.01 e in the median, and by about 0.3 e at most, in perchlorates, where our DFT code's match a calculation with all the electrons."}, "notes": ["Sites are numbered by element in the order of the structure's list, and are given only where an element's atoms differ by 0.05 e or more.", "A Bader charge is not an oxidation state: in a salt it's usually smaller, and in an alloy it also counts how the atoms share the space.", "Our own script averages the atoms' charges, and gives any maximum of the density on a bond between two like atoms of a non-metal or metalloid to those atoms.", "Electrons between the atoms, as in an electride, count as an atom's unless the density has a maximum there.", "The remaining notes are on the crystal's structure and ground state.", "A non-collinear magnetic order, of which none was calculated, may be lower.", "r²SCAN can give a metal moments that are too large, or that the real one lacks, and can choose the wrong order."], "structure": {"cell": {"a": 4.108, "b": 7.18, "c": 11}, "sites": [["V", "4i", 0, 0, 0.1999], ["Pd", "4g", 0, 0.1857, 0], ["Pd", "4j", 0.5, 0, 0.3571], ["Pd", "8l", 0, 0.2803, 0.3415], ["Cu", "2c", 0.5, 0.5, 0]], "relaxed_in": "r²SCAN", "starting_structure": "a calculated one from the Alexandria database"}, "values": {"mean_charges_e": {"V": 1.3, "Pd": -0.35, "Cu": 0.23}, "charges_of_unlike_sites_e": {"Pd1": -0.31, "Pd2": -0.32, "Pd3": -0.39}, "mean_basin_volumes_Å3": {"V": 9.5, "Pd": 16.5, "Cu": 11.4}}, "ground_state": {"method": "r²SCAN", "program": "our DFT code", "energy_above_hull_meV_per_atom": 77, "magnetic_order": "antiferromagnetic"}, "run_times": {"this_property": ["Our DFT code, r²SCAN single point with Bader charges (22 atoms, 288 k-points, spin-polarised): 2.8 min on 16 vCPUs (Intel Xeon)."]}}